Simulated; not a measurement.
{"formula": "CaIrGa5", "space_group": "P4/mmm", "property": "electric field gradients and quadrupole couplings", "method": {"name": "r²SCAN", "program": "dft", "known_error": "These runs use's own PAW data, which differ from the ground state's."}, "notes": ["The gradients are for atoms at rest. Vzz is the tensor's principal value of largest size. A coupling is the size of eQVzz/h, for the isotope's tabulated quadrupole moment Q (Stone, IAEA, INDC(NDS)-0833, 2021). A site's number counts its element's sites in the structure's order.", "Spin–orbit coupling is left out, which can move the gradients at and beside Ir. In our tests it moved some heavy elements' by next to nothing, and Bi's in Bi₂Se₃ by over half."], "caution": "Some of these results are doubtful; see the notes after them.", "structure": {"cell": {"a": 4.339, "c": 6.791}, "sites": [["Ca", "1a", 0, 0, 0], ["Ir", "1b", 0, 0, 0.5], ["Ga", "1c", 0.5, 0.5, 0], ["Ga", "4i", 0, 0.5, 0.3029]], "relaxed_in": "r²SCAN", "starting_structure": "a calculated one from the Alexandria database"}, "values": {"sites": {"Ca": {"Vzz_1e21_V_per_m2": -0.31, "asymmetry": 0.0, "isotope": "43Ca", "quadrupole_coupling_size_MHz": 0.309, "highest_NQR_line_MHz": 0.066}, "Ir": {"Vzz_1e21_V_per_m2": 2.9, "asymmetry": 0.0, "Vzz_axis": "along c", "isotope": "191Ir", "quadrupole_coupling_size_MHz": 57.2, "highest_NQR_line_MHz": 28.6}, "Ga1": {"Vzz_1e21_V_per_m2": 1.57, "asymmetry": 0.0, "isotope": "69Ga", "quadrupole_coupling_size_MHz": 6.49, "highest_NQR_line_MHz": 3.25}, "Ga2": {"Vzz_1e21_V_per_m2": 13.1, "asymmetry": 0.62, "isotope": "69Ga", "quadrupole_coupling_size_MHz": 54.3, "highest_NQR_line_MHz": 28.8}}}, "ground_state": {"method": "r²SCAN", "program": "dft", "energy_above_hull_meV_per_atom": 60, "magnetic_order": "none"}, "notes_on_the_results": {"notes": ["At Ir, a coarser mesh of k-points changes the gradient by 17%.", "By Löwdin's projections in the DFT code, Ir's d orbitals hold 8.11 electrons, and dxy + dx²−y² − (dxz + dyz)/2 − dz² is −0.05, with z along the axis of Vzz. These counts move charge from anions to cations, so they compare only between sites with like neighbours, and to about 0.03 electron. A positive imbalance makes Vzz more positive, but uneven p orbitals, which aren't counted, often outweigh it.", "The gradient at Ir is less sure than the known error says.", "At Ca, Ga1 and Ga2, a coarser mesh of k-points may change the gradient by up to a quarter, or by 0.04 × 10²¹ V/m² where it is small."]}, "run_times": {"this_property": ["r²SCAN single point with electric field gradients (7 atoms, 3,072 k-points): 59 s on 4 vCPUs (Intel Xeon).", "r²SCAN single point with electric field gradients on a coarser k-mesh as a check (7 atoms, 1,440 k-points): 25 s on 4 vCPUs (Intel Xeon).", "r²SCAN single point (7 atoms, 640 k-points): 17 s on 4 vCPUs (AMD EPYC).", "Together these used 6.7 vCPU-minutes."]}}